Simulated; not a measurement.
{"formula": "FePd2Cu2", "space_group": "C2/m", "property": "magnetic ground state among collinear orders", "method": {"name": "r²SCAN", "program": "dft", "known_error": "On metals of V to Ni other than oxides and halides in our tests, it told rightly whether a magnet has a net moment or is an antiferromagnet in 82 of 96, made strong magnets' net moments 14% too large on average, and gave moments to 13 of 22 that have no magnetic order. Its competing phases and elements may have used any of our builds. Put on one zero, their energies agreed within 0.13 meV per atom in nine of ten, but about one magnetic run in fifty ended in another state."}, "notes": ["The moments are spins alone, and a site's is that within a sphere whose radius is about 0.4 of its atom's shortest bond.", "Moments that are too large can reverse the polarisation's sign, as they do in iron.", "r²SCAN puts the magnetic metals Cr, Fe and Co too low in energy beside many of their compounds, so one that has been made can seem unstable, most of all where that element is among its competing phases.", "In our tests r²SCAN made most magnetic metals' net moments too large, a few by over half. A weak moment can be several times too large, and even a large one may not be real."], "caution": "Some of these results are doubtful; see the notes after them.", "structure": {"cell": {"a": 8.209, "b": 3.744, "c": 5.778, "beta": 132.3}, "sites": [["Fe", "2a", 0, 0, 0], ["Pd", "4i", 0.4064, 0, 0.1976], ["Cu", "4i", 0.1961, 0, 0.59]], "relaxed_in": "r²SCAN", "starting_structure": "a calculated one from the Alexandria database"}, "values": {"magnetic_order": "ferromagnetic", "kind_of_order_is_decided_in_this_method": true, "net_moment_μB_per_formula_unit": 3.61, "magnetisation_T": 0.64, "site_moments_μB": {"Fe": 3.36, "Pd": 0.2}, "spin_polarisation_at_fermi_level_percent": -33, "list_of_orders": [{"order": "parallel spins", "energy_meV_per_magnetic_atom": 0}, {"order": "spins opposed in none of the Fe–Fe pairs at 3.74 Å, all at 4.51 Å and none at 4.67 Å", "energy_meV_per_magnetic_atom": 84}, {"order": "spins opposed in none of the Fe–Fe pairs at 3.74 Å, none at 4.51 Å and all at 4.67 Å", "energy_meV_per_magnetic_atom": 100}, {"order": "spins opposed in none of the Fe–Fe pairs at 3.74 Å, half at 4.51 Å and half at 4.67 Å", "energy_meV_per_magnetic_atom": 103}, {"order": "spins opposed in all of the Fe–Fe pairs at 3.74 Å, half at 4.51 Å and half at 4.67 Å", "energy_meV_per_magnetic_atom": 168}]}, "ground_state": {"method": "r²SCAN", "program": "dft", "energy_above_hull_meV_per_atom": 53}, "notes_on_the_results": {"notes": ["By their coarse meshes of k-points, the list's energies can be several meV off.", "The polarisation is averaged over about 0.1 eV, and is negative since it favours the minority spin.", "This is the lowest state found from nine collinear starts. The list's distances and energies, per Fe, are from rougher runs with fewer k-points, on the structure relaxed from parallel spins. With the two compared states relaxed and with the full k-points, the best other state lies 80 meV per Fe higher. The list leaves out further states, from +128 up."]}}